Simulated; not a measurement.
{"formula": "VF2", "space_group": "P4_2/mnm", "property": "magnetic ordering temperature, exchange couplings and magnons", "method": {"name": "r²SCAN+U (U = 1 eV on V) fit to collinear orders' energies, with a classical Monte Carlo", "program": "The DFT code and UppASD 6.0.2", "known_error": "On oxides and fluorides with a U it was mostly too low, and came within a quarter of the measured ordering temperature for 7 of 9 in our first test but only 1 of 11 in a second, where it gave 0.1 to 2 times the measured one, and it was far too high for a ferromagnetic iodide."}, "notes": ["These values belong to the calculated collinear order, which may well not be the real one, and another order would have others.", "The couplings are from the energies of collinear orders, with the relaxed crystal held. 19 runs were made, in cells of up to 24 atoms. The k-meshes have 32 to 175 points.", "The model leaves out anisotropy, which can hold a collinear order against a small gain.", "The Curie–Weiss temperature is much rougher than an ordering temperature, and can have the wrong sign where couplings compete.", "A coupling's neighbours are the number of such pairs that an atom of its first site has, on average.", "With the same couplings, quantum spins S would have mean-field and Curie–Weiss temperatures (S + 1)/S times as large as these classical ones.", "With a U the couplings and magnons may still be too strong. Classical spins order too low, which can hide that in the temperature.", "The remaining notes are on the crystal's structure and ground state.", "In our tests on five chlorides and bromides, the gap in r²SCAN with a U was up to 1.5 eV too narrow. We have tested no fluoride, whose gap may be several eV too narrow.", "r²SCAN+U can choose the wrong magnetic order, or give one to a crystal that really has none."], "caution": "Some of these results are doubtful; see the notes after them.", "values": {"neel_temperature_K": 4.1, "mean_field_temperature_K": 30, "curie_weiss_temperature_K": -20, "model_keeps_the_order": false, "magnon_bandwidth_meV": null, "mean_spins_with_what_they_induce_μB": {"V": 3.0}, "chief_couplings": [{"pair": "V–V", "distance_Å": 3.22, "neighbours": 2, "spins": "opposed", "J_meV": -3.87}, {"pair": "V–V", "distance_Å": 3.77, "neighbours": 8, "spins": "half opposed", "J_meV": 0.28}, {"pair": "V–V", "distance_Å": 4.82, "neighbours": 4, "spins": "half opposed", "J_meV": 0.06}, {"pair": "V–V", "distance_Å": 5.8, "neighbours": 8, "spins": "half opposed", "J_meV": 0.01}, {"pair": "V–V", "distance_Å": 5.92, "neighbours": 8, "spins": "half opposed", "J_meV": 0.01}, {"pair": "V–V", "distance_Å": 6.45, "neighbours": 2, "spins": "parallel", "J_meV": -0.01}, {"pair": "V–V", "distance_Å": 6.82, "neighbours": 2, "spins": "opposed", "J_meV": -0.05}]}, "measured": ["The measured magnetic order is antiferromagnetic, in a spiral along the c axis, at 1.3 K, by neutron diffraction, on a powder and single crystals (Lau et al., Journal of Applied Physics, 1969).", "The measured Néel temperature is 7 K (quoted by Lau et al., Journal of Applied Physics, 1969).", "A real order can be non-collinear, or repeat over a longer distance than any of the few arrangements that are calculated.", "Measured: Curie-Weiss temperature -80 K (tetragonal).", "Measured: Curie-Weiss temperature -90 K (rutile, magnetic susceptibility).", "Measured: Néel temperature 7 K.", "Measured: Néel temperature 7 K (transition to incommensurate spiral structure along c)."], "structure": {"cell": {"a": 4.825, "c": 3.224}, "sites": [["V", "2a", 0, 0, 0], ["F", "4f", 0.3043, 0.3043, 0]], "relaxed_in": "r²SCAN+U (U = 1 eV on V)", "starting_structure": "a measured one from the Crystallography Open Database"}, "ground_state": {"method": "r²SCAN+U", "program": "dft", "energy_above_hull_meV_per_atom": 0, "magnetic_order": "antiferromagnetic"}, "notes_on_the_results": {"notes": ["They are fitted to E = −Σ J e·e over pairs of unit vectors, so a positive J favours parallel spins. There are 7 couplings, out to 6.8 Å, which take in those of longer bonds. The fit misses the energies by 0.00 meV per spin, where those energies span 8.9 meV per spin.", "All of one atom's couplings add up to: V +7.83 meV. In such a sum each counts as positive where it favours this order. In the model, parallel spins lie 6.5 meV per spin above this order, with the structure held.", "Cooled in UppASD, the model ends in a spiral or canted state, 0.02 meV per spin below this order. That gain is 0.4% of the cooled state's energy. In that state the V–V pairs at 3.77 Å that are opposed in this order have a mean cosine of 0.00, and the V–V pairs at 3.77 Å that are parallel in this order have a mean cosine of 0.00.", "In a classical Monte Carlo (UppASD) the cooled state orders at 4.1 K, against 30 K in mean field. That state isn't the collinear order that was calculated, but is nearly level with it and has no net moment either, so its temperatures are taken for the crystal's."]}, "run_times": {"this_property": ["r²SCAN+U single point, 16 runs (spin-polarised): from 6 s (6 atoms, 175 k-points) to 22 s (24 atoms, 32 k-points) on 4 vCPUs (AMD EPYC), summing to 2.7 min.", "r²SCAN+U single point, 3 runs (24 atoms, 36 k-points, spin-polarised): 6 to 7 s each on 16 vCPUs (AMD EPYC), summing to 20 s.", "UppASD, classical Heisenberg Monte Carlo temperature scan with the model's ground state (4 spins and 68 couplings per cell, supercells of some thousands of spins): 61 s on 16 vCPUs (AMD EPYC).", "Together these used 32 vCPU-minutes."]}}